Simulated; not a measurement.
{"formula": "Mg2Ag9In", "space_group": "P4/mmm", "property": "optical response and colour of a metal", "method": {"name": "r²SCAN", "program": "dft", "known_error": "In our tests on 21 metals, its reflectance near 633 nm missed the measured one by 4 percentage points in the median, but by 19 to 28 in copper, TiN and AuAl₂, and in an earlier test by 38 in VN."}, "notes": ["The spectrum is that of independent particles, without local fields or spin–orbit coupling. The free electrons' damping isn't calculated, but taken as 0.1 eV. The transitions between bands are smeared by 0.1 eV, and their lifetimes, which would smooth peaks and dips, are left out.", "A reflectance is a flat surface's at normal incidence, and the colour is that of its mirror reflection in daylight. They and ε are means over polarisations. The film is free-standing and has that mean ε, and the sunlight is AM1.5G. The sphere is far smaller than the wavelength, and a value for a range is a mean over photon energy. The dip is the lowest clear local minimum from 390 to 750 nm, and its place is only rough.", "r²SCAN puts the filled d bands of Ag too high, so any transitions from them begin too low, in a true metal by some tenths of an eV.", "The lowest plasmon is taken as the first energy at which ε₁ rises through zero with an ε₂ under 2, or under 5 if that zero is sharp. The strongest peak of energy loss can lie far higher."], "values": {"unscreened_plasma_energy_of_free_electrons_eV": 7.43, "least_unscreened_plasma_energy_over_polarisations_eV": 6.67, "polarisation_of_plasmon_and_onset": "across c", "lowest_plasmon_eV": 7.36, "interband_onset_eV": null, "reflectance_percent": {"450 nm": 59, "550 nm": 74, "633 nm": 88, "650 nm": 90}, "permittivity_at_633_nm": {"ε1": -15, "ε2": 3.9}, "dip_in_reflectance": {"wavelength_nm": 460, "reflectance_percent": 59}, "interband_ε2": {"0.5 eV": 94, "0.75 eV": 25, "1 eV": 9.7, "1.25 eV": 4.7, "1.5 eV": 2.8, "2 eV": 3.4, "3 eV": 6.1, "5 eV": 3.1}, "plasmonic_quality_−ε1/ε2_at_633_nm": 3.7, "colour_CIELAB": {"L*": 89, "a*": 5, "b*": 12, "C*": 13}, "sunlight_absorbed_by_an_opaque_piece_percent": 15, "daylight_through_a_10_nm_film_percent": 47, "width_of_hyperbolic_range_eV": 0.0, "absorption_of_a_small_sphere_in_water_um2_per_um3": {"400 to 700 nm": 25, "700 to 1350 nm": 0.73}, "mean_interband_ε2_from_800_to_2500_nm": 19}, "structure": {"cell": {"a": 4.143, "c": 12.422}, "sites": [["Mg", "2g", 0, 0, 0.336], ["Ag", "1c", 0.5, 0.5, 0], ["Ag", "2e", 0, 0.5, 0.5], ["Ag", "2h", 0.5, 0.5, 0.3361], ["Ag", "4i", 0, 0.5, 0.1716], ["In", "1a", 0, 0, 0]], "relaxed_in": "r²SCAN", "starting_structure": "a calculated one from the Alexandria database"}, "ground_state": {"method": "r²SCAN", "program": "dft", "energy_above_hull_meV_per_atom": 5, "magnetic_order": "none"}, "notes_on_the_results": {"notes": ["The free electrons' plasma energy is 7.43 eV (7.8 across c and 6.7 along c). The plasmon is given for light polarised across c, where the crystal conducts best. With the transitions between bands, the lowest plasmon lies at 7.36 eV, where that polarisation's ε₁ rises through zero and ε₂, with the free electrons' part, is 2.0. By axis, the lowest plasmons are: 7.36 eV across c and 7.32 eV along c.", "Up to 8 eV, the mean ε₂ of the transitions between bands has a local peak of 7.8 at 2.8 eV. For light polarised across c, the ε₂ of the transitions between bands is already over 1 at 0.3 eV, the lowest energy that is looked at, so no onset is given. A clear window, in which it stays under 1 just above the plasmon, is looked for only where the plasmon lies under 5 eV.", "Between 0.5 and 5 eV, a small sphere of it in water absorbs with its most prominent peak at 4.44 eV, where its cross-section for each volume is 126 μm² per μm³ and ε is −2.5 + 3.4i for the polarisation that absorbs most. The sphere's plasmon needs ε₁ near −3.5 and a small ε₂."]}, "run_times": {"this_property": ["r²SCAN single point with independent-particle optics (12 atoms, 288 k-points, 169 bands, k·p interpolation between the k-points): 2.3 min on 4 vCPUs (AMD EPYC)."]}}